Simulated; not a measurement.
{"formula": "Ag3TiF9", "space_group": "Cc", "property": "refractive index and optical absorption", "method": {"name": "r²SCAN by independent particles, moved to HSE06's gap, without excitons, local fields, phonons or spin–orbit coupling", "program": "dft", "known_error": "We have no test on magnets, and in our tests on 54 other crystals with direct gaps over 1.2 eV, it missed the refractive index measured below the gap by 3% on average."}, "notes": ["The onsets share the error of HSE06's gap. We have no test on such magnets, and in our tests on 44 magnetic insulators of 3d metals HSE06 missed the measured gap by 0.7 eV on average.", "The remaining notes are on the crystal's structure and ground state.", "r²SCAN can choose the wrong magnetic order, or give one to a crystal that really has none."], "caution": "Some of these results are doubtful; see the notes after them.", "values": {"refractive_index_at_long_wavelengths": 2.39, "electronic_permittivity": 5.88, "refractive_index_at_589_nm": 1.25, "refractive_index_at_589_nm_by_polarisation": {"along b": 0.86, "at 9° from a": 1.13, "nearly perpendicular to the ab plane": 1.76}, "birefringence_at_long_wavelengths": 0.933, "birefringence_at_589_nm": 0.896, "abbe_number": null, "onset_of_direct_absorption_at_1_per_μm_eV": 1.08, "onset_above_band_gap_eV": 0.02, "onset_of_direct_absorption_at_10_per_μm_eV": 1.12, "direct_absorption_at_589_nm_per_μm": 13, "efficiency_of_an_ideal_solar_cell_0.5_μm_thick_by_direct_absorption_percent": 31.7}, "structure": {"cell": {"a": 11.322, "b": 7.512, "c": 9.501, "beta": 99.29}, "sites": [["Ag", "4a", 0, 0.0818, 0], ["Ag", "4a", 0.173, 0.3026, 0.7084], ["Ag", "4a", 0.2908, 0.1881, 0.1042], ["Ti", "4a", -0.0017, 0.3552, 0.3079], ["F", "4a", 0.1358, 0.2399, 0.9422], ["F", "4a", 0.1484, 0.602, 0.7527], ["F", "4a", 0.0329, 0.111, 0.3326], ["F", "4a", 0.1919, -0.0367, 0.129], ["F", "4a", 0.3489, 0.1839, 0.8558], ["F", "4a", 0.3782, 0.4262, 0.08], ["F", "4a", 0.4497, 0.0943, 0.2606], ["F", "4a", 0.4339, 0.202, 0.614], ["F", "4a", 0.5602, 0.102, 0.9944]], "relaxed_in": "r²SCAN", "starting_structure": "a calculated one from the Alexandria database"}, "ground_state": {"method": "r²SCAN", "program": "dft", "energy_above_hull_meV_per_atom": 33, "magnetic_order": "antiferromagnetic"}, "notes_on_the_results": {"notes": ["Every transition is moved up by 0.69 eV, which makes the least direct gap 1.08 eV, as in HSE06. That is also its band gap, to within 0.02 eV.", "The transition across r²SCAN's least direct gap is weak: its Kane energy 2|p|²/m is 0.06 eV, as a mean over polarisations. No transition at that point up to 3.0 eV higher has a mean Kane energy of 1 eV. But absorption is strong just above that gap, so the transition across the least direct gap doesn't describe the edge.", "The polarisations' onsets lie close together: their spread, from where one reaches 1 per μm to where all do, is 0.02 eV.", "Up to 8 eV, the mean ε₂, smoothed by 0.1 eV, has peaks of 12 at 1.4 eV, 0.60 at 3.7 eV, 1.4 at 4.8 eV and 2.2 at 7.2 eV.", "Light of 589 nm lies above the direct gap, so the index there is the real part of a complex one, which we haven't tested and which can change fast with the wavelength. The mean index rises by 0.1131 from 656 to 486 nm, for an Abbe number of 2.4, which doesn't count, since the crystal absorbs at or near those wavelengths.", "The mean indices, the absorption, its onsets and the efficiency are from n and k averaged over the three principal polarisations, whose permittivities are the eigenvalues of the complex tensor. The electronic permittivity is the mean of those eigenvalues in the static limit, and so needn't be the mean index squared. At 589 nm the three polarisations have indices of 0.86, 1.16 and 1.74, and coefficients 4πk/λ of 20, 15 and 5.1 per μm. The principal polarisations aren't all linear here, so their indices differ from those of linear ones, which give the birefringence. Where the polarisations differ much, a real film or powder can be far from their mean, depending on its grains' size and orientation. Strong transitions at lower photon energies push at least one polarisation's ε₁ near or below zero there. Local fields and those transitions' lifetimes would move and weaken that resonance, so the values at this wavelength are only rough.", "Sunlight (AM1.5G) offers 45.0 mA/cm² above the band gap of 1.07 eV, of which a film 500 nm thick on a mirror, with no reflection at its front, absorbs 44.4. With only the radiative loss of a perfect absorber with that gap, a film's efficiency would be 31.7%. That is as uncertain as the absorption near the edge.", "The shift exceeds the gap that it corrects, so the strength of the absorption near the edge is uncertain. Where that absorption is strong, the index is uncertain too, even at long wavelengths. In a magnet one shift for all transitions is crude, and those within an ion's own shell, which colour many such crystals, are missing.", "The remaining notes are on the crystal's structure and ground state.", "The crystal's relaxation moved far from the starting structure.", "Without a U, the gap in r²SCAN of a compound with moments on an open d shell can be several times too narrow."]}, "run_times": {"this_property": ["HSE06 single point with band energies (52 atoms, 8 k-points, bands at 6 k-points, spin-polarised): 2.5 min on 32 vCPUs (AMD EPYC).", "r²SCAN single point with independent-particle optics (52 atoms, 54 k-points, 449 bands, k·p interpolation between the k-points, spin-polarised): 6.5 min on 16 vCPUs (AMD EPYC).", "r²SCAN single point with independent-particle optics (52 atoms, 54 k-points, 1 k-point for the optics, 80 empty bands, spin-polarised): 3.0 min on 16 vCPUs (AMD EPYC).", "Together these used 3.9 vCPU-hours."]}}